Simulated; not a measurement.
{"formula": "Sr2NiSi", "space_group": "R3m", "property": "plasma frequency and Fermi velocity", "method": {"name": "r²SCAN+rVV10", "program": "The DFT code and BoltzTraP2 26.3.1", "known_error": "In our tests on 28 metals, its plasma frequencies missed the measured ones by 13% in the median and were mostly too high, most of all in the magnets Fe and FeSn, at 1.7 and 2.6 times the measured."}, "notes": ["BoltzTraP2 interpolated the bands from 4960 irreducible k-points. The sums over the Fermi surface are at 300 K, without spin–orbit coupling, averaged over magnetic domains. The plasma frequency is Drude's, unscreened. All electrons are taken to have one mean free path λ, which isn't calculated. Correlations that make electrons heavier are left out.", "These are the figures of the magnetic order that is given, and can change much with that order."], "caution": "The crystal's structure or ground state is in some doubt; see the notes after the results.", "values": {"plasma_frequency_eV": 2.53, "rms_fermi_velocity_1e5_m_per_s": 2.92, "resistivity_times_mean_free_path_1e-16_ohm_m2": 29.7, "lowest_plasma_frequency_eV": 0.75, "highest_plasma_frequency_eV": 3.05, "resistivity_times_mean_free_path_along_best_axis_1e-16_ohm_m2": 21.3, "resistivity_times_mean_free_path_along_worst_axis_1e-16_ohm_m2": 139}, "structure": {"cell": {"a": 4.115, "c": 24.467}, "sites": [["Sr", "3a", 0, 0, 0], ["Sr", "3a", 0, 0, 0.1697], ["Ni", "3a", 0, 0, 0.4178], ["Si", "3a", 0, 0, 0.7517]], "relaxed_in": "r²SCAN+rVV10", "starting_structure": "a calculated one from the Alexandria database"}, "ground_state": {"method": "r²SCAN+rVV10", "program": "dft", "energy_above_hull_meV_per_atom": 59, "magnetic_order": "antiferromagnetic"}, "notes_on_the_results": {"notes": ["The plasma frequency is 3.05 eV in the ab plane and 0.75 along c, with a root mean square of 2.53. On their own k-mesh, these sums have 0.86 states per eV and atom at the Fermi level.", "The resistivity times λ is 21.3 × 10⁻¹⁶ Ω m² in the ab plane and 139 along c, with a harmonic mean of 29.7.", "The remaining notes are on the crystal's structure and ground state.", "Each spin is spread over several atoms or lies between them. The spin density's absolute value adds up to 0.49 μB per formula unit, and the moments within atomic spheres, without their signs, to 0.05. The state that counts as parallel spins has a net moment of 0.23 μB per formula unit, though part of that state's own spin density is opposed, so that its absolute value adds up to 0.34. DFT often gives a metal weak moments that the real one lacks, so this one's may not be real.", "In its magnetic order, a distortion strains the crystal by up to 1.1% and shifts atoms by up to 0.05 Å, which is averaged out in the structure that is given."]}, "run_times": {"this_property": ["r²SCAN+rVV10 single point with band energies, 15 runs (8 atoms, 1,024 k-points, spin-polarised): from 1.8 min to 7.1 min (both of those: bands at 320 k-points) on 16 vCPUs (Intel Xeon), summing to 60 min.", "BoltzTraP2, band interpolation and Boltzmann transport, 4 runs (8 atoms): from 5 s (12 bands, 95 irreducible k-points) to 20 s (14 bands, 1,775 irreducible k-points) on 16 vCPUs, summing to 38 s.", "BoltzTraP2, band interpolation and Boltzmann transport (8 atoms, 14 bands, 4,960 irreducible k-points): 85 s on 32 vCPUs (AMD EPYC).", "Together these used 17 vCPU-hours."]}}